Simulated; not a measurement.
{"formula": "K3PmDy2S6", "space_group": "C2/m", "property": "refractive index and optical absorption", "method": {"name": "r²SCAN+rVV10 by independent particles, moved to HSE06's gap, without excitons, local fields, phonons or spin–orbit coupling", "program": "our DFT code", "known_error": "We have no test with 4f electrons held in the core, and in our tests on 54 other crystals with direct gaps over 1.2 eV, it missed the refractive index measured below the gap by 3% on average."}, "notes": ["The 4f electrons of Pm and Dy are held in the core, so every transition from or to them is missing, and the real crystal can absorb light below these onsets.", "The onsets share the error of HSE06's gap. In our tests on six semiconductors with 4f electrons in the core, HSE06's gap was narrower than the measured one, mostly an edge of absorption, by 0.35 eV on average and by up to 0.6.", "Coordinates of k are in the reciprocal axes of the conventional cell.", "The remaining notes are on the crystal's structure and ground state.", "Pm and Dy are calculated as trivalent, with their 4f electrons held in the core, so those moments and levels are left out. Their PAW files are pslibrary's, regenerated with an added f projector that was set by agreement with VASP.", "The gap in r²SCAN+rVV10 is usually too narrow, but the 4f levels that are left out, above all Pr's and Tb's, can really lie inside a wide gap, and make the real one narrower still."], "structure": {"cell": {"a": 7.027, "b": 12.173, "c": 7.641, "beta": 107.87}, "sites": [["K", "2a", 0, 0, 0], ["K", "4g", 0, 0.3345, 0], ["Pm", "2d", 0, 0.5, 0.5], ["Dy", "4h", 0, 0.1668, 0.5], ["S", "4i", 0.2281, 0, 0.7057], ["S", "8j", 0.2389, 0.3298, 0.706]], "relaxed_in": "r²SCAN+rVV10", "starting_structure": "a calculated one from the Alexandria database"}, "values": {"refractive_index_at_long_wavelengths": 2.16, "electronic_permittivity": 4.68, "refractive_index_at_589_nm": 2.27, "refractive_index_at_589_nm_by_polarisation": {"perpendicular to the ab plane": 2.17, "along b": 2.31, "along a": 2.31}, "birefringence_at_long_wavelengths": 0.109, "birefringence_at_589_nm": 0.138, "abbe_number": 15, "onset_of_direct_absorption_at_1_per_μm_eV": 3.8, "onset_above_band_gap_eV": 0.62, "onset_of_direct_absorption_at_10_per_μm_eV": 3.91, "direct_absorption_at_589_nm_per_μm": 0, "efficiency_of_an_ideal_solar_cell_0.5_μm_thick_by_direct_absorption_percent": 0.3}, "ground_state": {"method": "r²SCAN+rVV10", "program": "our DFT code", "energy_above_hull_meV_per_atom": 2, "magnetic_order_without_4f_moments": "none"}, "notes_on_the_results": {"notes": ["Every transition is moved up by 0.62 eV, which makes the least direct gap 3.58 eV, as in HSE06. The band gap in HSE06 is 3.18 eV, and without phonons nothing is absorbed between the two.", "The transition across r²SCAN+rVV10's least direct gap, at a point near k = (0, 0.89, 0), is forbidden or nearly so: its Kane energy 2|p|²/m is under 0.01 eV. The first transition at that point whose mean Kane energy is 1 eV or more lies 0.34 eV higher.", "The polarisations' onsets lie close together: their spread, from where one reaches 1 per μm to where all do, is 0.06 eV.", "Up to 11 eV, the mean ε₂, smoothed by 0.1 eV, has peaks of 7.2 at 4.6 eV, 7.8 at 7.1 eV and 7.4 at 8.2 eV.", "Sunlight (AM1.5G) offers 1.1 mA/cm² above the band gap of 3.18 eV, of which a film 500 nm thick on a mirror, with no reflection at its front, absorbs 0.1 by direct transitions. With only the radiative loss of a perfect absorber with that gap, a film's efficiency would be 0.3%. With so indirect a gap a real film also absorbs with a phonon's help, as silicon does, and could be far more efficient."]}, "run_times": {"this_property": ["Our DFT code, HSE06 single point with band energies (12 atoms, 36 k-points, bands at 4 k-points): 3.9 min on 16 vCPUs (Intel Xeon).", "Our DFT code, r²SCAN+rVV10 single point with independent-particle optics (12 atoms, 4×4×4 k-mesh, 120 bands, k·p interpolation between the k-points): 2.3 min on 4 vCPUs (Intel Xeon).", "Our DFT code, r²SCAN+rVV10 single point with independent-particle optics (12 atoms, 4×4×4 k-mesh, 1 k-point for the optics, 40 empty bands): 47 s on 4 vCPUs (Intel Xeon).", "Together these used 75 vCPU-minutes."]}}